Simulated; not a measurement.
{"formula": "Al4SiO8", "space_group": "C2/m", "property": "point defect", "of": {"defect": "Ti on Al's site", "site": ["Al", "4i", 0.2415, 0, 0.6399]}, "method": {"name": "HSE06 supercell at one k-point, with the atoms held where r²SCAN left them after a search in PBEsol, and corrected for its size", "program": "VASP 6.6.1, with our DFT code for the band gap and the permittivities, and pydefect 0.10.1 for the correction"}, "notes": ["Where Ti has a partly filled d or f shell, its levels are less sure, since its structures and spins come from semilocal functionals, and a hybrid too can misplace such a shell.", "Each charge's spin was chosen at a k-point that splits degenerate levels, and in PBEsol unless another came close there, so a higher one may be the true one. Only the nearest neighbours are listed, so longer bonds may be left out.", "The remaining notes are on the crystal's structure and ground state.", "The gap in r²SCAN is typically 20 to 30% too narrow, by our tests."], "caution": "Some of these results are doubtful; see the notes after them.", "structure": {"cell": {"a": 11.779, "b": 2.854, "c": 9.036, "beta": 125.56}, "sites": [["Al", "4i", 0.2415, 0, 0.6399], ["Al", "4i", 0.4611, 0, 0.2804], ["Si", "2a", 0, 0, 0], ["O", "4i", 0.1116, 0, 0.6974], ["O", "4i", 0.1577, 0, 0.2116], ["O", "4i", 0.3558, 0, 0.5391], ["O", "4i", 0.4427, 0, 0.0728]], "relaxed_in": "r²SCAN", "starting_structure": "a calculated one from the Open Quantum Materials Database"}, "values": {"host_band_gap_eV": 6.63, "stable_charges": [1, 0, -1], "transition_levels": [{"charges": "+1/0", "above_valence_band_eV": 3.17, "below_conduction_band_eV": 3.46}, {"charges": "0/-1", "above_valence_band_eV": 5.82, "below_conduction_band_eV": 0.81}]}, "ground_state": {"method": "r²SCAN", "program": "our DFT code", "energy_above_hull_meV_per_atom": 61, "magnetic_order": "none"}, "notes_on_the_results": {"notes": ["Charges from +1 to −1 were calculated, in a supercell of 104 atoms whose images lie 10.7 Å apart. There, at one mean-value k-point, away from Γ, VASP relaxed 13 defect structures with PBEsol, and then, with r²SCAN, the best at each charge that the defect held. A relaxation stops, often at its first step in the second functional, once it is predicted to gain under 4 meV more in the first or 8 meV in the second, and that gain is counted. One that runs out of steps may have up to 50 meV left. The size correction (after Kumagai and Oba) uses a static permittivity of 7.1 to 10.0 by axis. Of two sites it is on the one that is lowest at a charge of +1, by 0.27 eV in PBEsol. Its other charges were started only there, and on another site its levels may differ.", "VASP then ran HSE06 on three of the defect's structures and on the perfect cell, with the atoms held. Those are the states that were stable in r²SCAN or might become so, with any other spin that lay lowest in PBEsol but that neither of the two could hold, and the hybrid hasn't tested any other charge. The valence-band top is the perfect cell's highest level, moved by r²SCAN's step from its k-point to the true top, and the gap of 6.6 eV is HSE06's by our DFT code.", "As the Fermi level rises through the gap, the defect's charge goes from +1 to 0, then −1. (+1/0) lies 3.17 eV above the valence-band top and 3.46 eV below the conduction-band bottom. (0/−1) lies 5.82 eV above the valence-band top and 0.81 eV below the conduction-band bottom.", "Counting from the valence-band top, the study from r²SCAN's energies, in the same gap, has (+1/0) at 3.64 eV; (0/−1) at 5.98 eV.", "At a charge of +1, it has 6 O at 1.85 to 2.08 Å, where Al had 6 O at 1.84 to 2.02 Å. At a charge of 0, with one unpaired electron and 96% of the atoms' spin on one Ti, it has 6 O at 1.96 to 2.11 Å, where Al had 6 O at 1.84 to 2.02 Å. At a charge of −1, with two unpaired electrons and 97% of the atoms' spin on one Ti, it has 6 O at 2.05 to 2.18 Å, where Al had 6 O at 1.84 to 2.02 Å.", "HSE06 often makes so wide a gap too narrow, by a few tenths of an eV or, in the widest, by over 2 eV, so levels may lie further from one edge or both than is given, and one just inside the true gap may be missed."], "on_the_method": {"known_error": "Twenty donors' levels were 0.13 eV from measured ones on average, but the eight deeper than 0.1 eV were 0.3 off and the worst 1.2."}}, "run_times": {"this_property": ["Our DFT code, r²SCAN single point (13 atoms, 80 k-points): 5 s on 4 vCPUs (Intel Xeon 6975P-C).", "Our DFT code, HSE06 single point with band energies (13 atoms, 48 k-points, bands at 1 k-point): 3.9 min on 16 vCPUs (AMD EPYC).", "Our DFT code, r²SCAN single point with band energies (13 atoms, 144 k-points, bands at 4 k-points): 7 s on 4 vCPUs (AMD EPYC).", "Our DFT code, r²SCAN DFPT Γ-point phonons, permittivity and Born charges with their ground state (13 atoms, 80 k-points, further k-points of its own for the field's response): 16 s on 16 vCPUs (AMD EPYC).", "pydefect, finite-size charge corrections, 14 runs: 2 to 3 s each on 4 vCPUs, summing to 33 s.", "Its runs, timed or not, include those on the perfect crystal, and the semilocal search for the defect's structures."]}}